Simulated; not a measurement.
{"formula": "Ca2GeAs2", "space_group": "P2_1/c", "property": "band gap under pressure", "method": {"name": "r²SCAN, from cells of slightly less and more volume with the shape and atoms relaxed, at 0 K", "program": "dft", "known_error": "In our tests of r²SCAN on nine mostly stiff crystals without moments, the gap's dE/d ln V was on average 1.0 eV from the measured one and its dE/dP 7 meV per GPa, though a soft crystal's error per GPa can be many times that."}, "caution": "Some of these results are doubtful; see the notes after them.", "values": {"gap_slope_with_pressure_meV_per_GPa": 0.2, "gap_slope_with_log_volume_eV": -0.01, "least_direct_gap_slope_with_log_volume_eV": 0.76, "hydrostatic_bulk_modulus_GPa": 47.0}, "structure": {"cell": {"a": 8.102, "b": 8.812, "c": 7.094, "beta": 105.52}, "sites": [["Ca", "4e", 0.0015, 0.1313, 0.2509], ["Ca", "4e", 0.4675, 0.1637, 0.102], ["Ge", "4e", 0.3556, 0.5487, 0.9862], ["As", "4e", 0.2246, 0.1122, 0.6765], ["As", "4e", 0.2423, 0.6171, 0.6512]], "relaxed_in": "r²SCAN", "starting_structure": "a guess, made by putting other elements into another crystal's structure, and relaxing or resizing it with learned potentials"}, "ground_state": {"method": "r²SCAN", "program": "dft", "energy_above_hull_meV_per_atom": 56, "band_gap_eV": 0.65, "magnetic_order": "none"}, "notes_on_the_results": {"notes": ["With 2% less and more volume (steps of 0.02 in ln V), and the shape and atoms relaxed, the pressure changes by +0.98 and −0.90 GPa, which is a bulk modulus of 47.0 GPa. Each 1% of volume changes a by 0.33%, b by 0.37% and c by 0.30%, and the angles too.", "The r²SCAN gap changes by +2 meV when squeezed and by +1 meV when stretched, so dE/d ln V is −0.01 eV and dE/dP is 0.2 meV per GPa. The two sides differ, so that slope is rough.", "The least direct gap changes by −14 meV when squeezed and by +16 meV when stretched, so its dE/d ln V is 0.76 eV and its dE/dP is −16.2 meV per GPa.", "A slope of under 1 eV in the volume is within the method's error, so even its sign is unsure.", "The remaining notes are on the crystal's structure and ground state.", "At its size, the gap in r²SCAN is typically 20 to 40% too narrow, by our tests, and can be under half the real one."]}, "run_times": {"this_property": ["r²SCAN relaxation in a fixed cell, 7 runs (20 atoms, 90 k-points): from 36 s (3 steps) to 1.7 min (5 steps) on 16 vCPUs, summing to 6.9 min.", "r²SCAN single point with band energies, 3 runs (20 atoms, 48 k-points): from 24 s (bands at 35 k-points) to 34 s (bands at 34 k-points) on 16 vCPUs (Intel Xeon), summing to 85 s.", "Together these used 2.2 vCPU-hours."]}}